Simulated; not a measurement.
{"formula": "Au2SbS2", "space_group": "C2/m", "property": "electronic permittivity and Born charges", "method": {"name": "HSE06 perturbation theory, with the ions held, on the structure from r²SCAN+rVV10", "program": "dft", "known_error": "In our tests of HSE06 on 19 crystals without moments, the electronic permittivity was typically 2% from the measured one, and at worst 35% too low."}, "notes": ["The indices and the reflectance, at normal incidence, hold well below the gap and above the vibrations, and the polarisability is by Clausius and Mossotti's relation. A single permittivity is a mean over directions, and the single index and the reflectance follow from the mean electronic permittivity. The principal indices are listed lowest first, and the birefringence is their spread.", "Tensors have x along a and y in the plane of a and b, and a Born tensor is that of the atom at its site's listed position, with a row for each direction of the field. An element's sites are numbered in the structure's order.", "The structure's stability wasn't tested in HSE06.", "The values leave out spin–orbit coupling.", "The remaining notes are on the crystal's structure and ground state.", "Without spin–orbit coupling, a narrow gap in r²SCAN+rVV10 of a compound of Sb, Te, Hg or Tl can be too wide as well as too narrow."], "caution": "Some of these results are doubtful; see the notes after them.", "values": {"electronic_permittivity": 8.76, "refractive_index": 2.96, "principal_refractive_indices": [2.871, 2.963, 3.042], "birefringence": 0.171, "reflectance_below_the_gap": 0.245, "electronic_polarisability_Å3_per_formula_unit": 20.8, "electronic_permittivity_tensor": [[8.29, 0, 0.21], [0, 8.78, 0], [0.21, 0, 9.21]], "born_charges_e": [{"site": "Au1", "mean": 0.22, "tensor": [[0.28, 0.09, -0.11], [0, 0.31, -0.57], [0.13, -0.48, 0.08]]}, {"site": "Au2", "mean": 0.15, "tensor": [[0.46, 0, -0.69], [0, -0.24, 0], [-1.09, 0, 0.23]]}, {"site": "Sb", "mean": 2.24, "tensor": [[0.78, 0, 0.87], [0, 3.0, 0], [0.44, 0, 2.93]]}, {"site": "S", "mean": -1.31, "tensor": [[-0.76, -0.26, -0.04], [-0.09, -1.54, -0.76], [0.26, -0.59, -1.62]]}]}, "structure": {"cell": {"a": 6.506, "b": 14.528, "c": 5.139, "beta": 94.18}, "sites": [["Au", "4e", 0.25, 0.25, 0], ["Au", "4h", 0, 0.1323, 0.5], ["Sb", "4i", 0.2101, 0, 0.9407], ["S", "8j", 0.2046, 0.3746, 0.7256]], "relaxed_in": "r²SCAN+rVV10", "starting_structure": "a calculated one, made by putting other elements into a structure from the Materials Project or the Crystallography Open Database and relaxing it with the learned potential PET-OMat"}, "ground_state": {"method": "r²SCAN+rVV10", "program": "dft", "energy_above_hull_meV_per_atom": 34, "magnetic_order": "none"}, "notes_on_the_results": {"notes": ["Those differ slightly, which adds to the error of any difference between the runs, and can by itself fail a check.", "The field's first k-mesh was too coarse, so HSE06's response is from a finer one.", "Where the gap without exact exchange is narrow or closed, as it is here, HSE06's electronic permittivity can be far off."]}, "run_times": {"this_property": ["HSE06 single point (10 atoms, 36 k-points): 13 s on 16 vCPUs (AMD EPYC).", "HSE06 DFPT permittivity and Born charges with their ground state (10 atoms, 36 k-points): 14 min on 32 vCPUs (Intel Xeon).", "r²SCAN DFPT permittivity and Born charges with their ground state (10 atoms, 36 k-points): 59 s on 16 vCPUs (AMD EPYC).", "r²SCAN DFPT permittivity and Born charges with their ground state (10 atoms, 90 k-points, 720-point k-mesh for the density and further k-points of its own for the field's response): 3.0 min on 16 vCPUs (Intel Xeon).", "HSE06 DFPT permittivity and Born charges with their ground state (10 atoms, 135 k-points, further k-points of its own for the field's response): 6.2 min on 32 vCPUs (Intel Xeon).", "Together these used 12 vCPU-hours."]}}